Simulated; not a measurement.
{"formula": "(NH4)2NaFeF6", "space_group": "Fm-3m", "property": "relaxed structure and formation energy", "method": {"name": "r²SCAN+U (U = 2.5 eV on Fe)", "program": "dft", "known_error": "On oxides and halides with a U in our tests, it missed measured formation enthalpies by 0.03 eV per atom and volumes by 1% on average. Its competing phases and elements may have used any of our builds. Put on one zero, their energies agreed within 0.13 meV per atom in nine of ten, but about one magnetic run in fifty ended in another state."}, "notes": ["The hull is built from a list of measured and predicted phases of these elements, in the same method. Most of those were relaxed by a learned potential and then loosely by DFT, which in a few left the potential's cell as it was.", "The energies of the metals with a U, and of O₂, F₂ and Cl₂, each have a shift that is fitted to measured formation enthalpies.", "In our tests on fluorides of Cr and Co, the method favoured the metal's higher valence by about 0.2 eV per metal atom, which bears on the energy above the hull.", "The formation energy leaves out zero-point energy, which matters with so much hydrogen, and in our tests those of compounds rich in N–H bonds lay 0.06 to 0.19 eV per atom below their measured enthalpies.", "Our list of phases has no other structure of this formula, so none was compared.", "Its gap is called direct or indirect in the zone of the magnetic cell, which is twice as large as the crystal's primitive cell and folds its bands.", "In our tests on five chlorides and bromides, the gap in r²SCAN with a U was up to 1.5 eV too narrow. We have tested no fluoride, whose gap may be several eV too narrow.", "r²SCAN+U can choose the wrong magnetic order, or give one to a crystal that really has none."], "caution": "Some of these results are doubtful; see the notes after them.", "values": {"formation_energy_eV_per_atom": -1.566, "energy_above_hull_meV_per_atom": 5, "band_gap_eV": 3.9, "gap_is_direct": true, "least_direct_gap_eV": 3.9, "density_g_per_cm3": 2.45, "volume_Å3_per_atom": 8.61, "magnetic_order": "antiferromagnetic", "kind_of_order_is_decided_in_this_method": true, "net_moment_μB_per_formula_unit": 0.0, "dimensions_of_bonding": 3, "is_polar": false, "nearest_neighbours_Å": {"N–H": 1.02, "Fe–F": 1.94, "Na–F": 2.32}, "neighbours": {"Na": "6 F at 2.32 Å [NaF₆ octahedron]", "Fe": "6 F at 1.94 Å [FeF₆ octahedron]", "N": "4 H at 1.02 Å", "H": "1 N at 1.02 Å, facing 3 F at 2.22 Å (N–H···F 134°)", "F": "1 Fe at 1.94 Å and 1 Na at 2.32 Å"}, "lowest_mixture_of_other_formulas": [{"formula": "(NH4)3FeF6", "space_group": "P2_12_12_1", "share_of_atoms": 0.815, "formation_energy_eV_per_atom": -1.269}, {"formula": "Na3FeF6", "space_group": "P2_1/c", "share_of_atoms": 0.185, "formation_energy_eV_per_atom": -2.903}], "energy_above_that_mixture_meV_per_atom": 5}, "structure": {"cell": {"a": 8.525}, "sites": [["Na", "4a", 0, 0, 0], ["Fe", "4b", 0.5, 0.5, 0.5], ["N", "8c", 0.25, 0.25, 0.25], ["H", "32f", 0.3191, 0.3191, 0.3191], ["F", "24e", 0.2727, 0, 0]], "relaxed_in": "r²SCAN+U (U = 2.5 eV on Fe)", "before_relaxation": {"source": "a calculated one from the Materials Project", "space_group": "Fm-3m", "cell": {"a": 8.603}, "sites": [["Na", "4a", 0, 0, 0], ["Fe", "4b", 0.5, 0.5, 0.5], ["N", "8c", 0.25, 0.25, 0.25], ["H", "32f", 0.3191, 0.3191, 0.3191], ["F", "24e", 0.2793, 0, 0]]}}, "notes_on_the_results": {"notes": ["A learned potential took the relaxation's first steps, and DFT finished it. Its relaxation looked for no distortion of lower symmetry, except any that an order of spins or orbitals brings. A separate calculation of its harmonic phonons, in the same method, gave an imaginary mode. That may mean that the crystal would distort at 0 K, but in a metal or a magnet it can also be only an error of that calculation. These values are for the structure as given.", "The lowest orders that were compared lie within 1 meV per magnetic atom of each other, so in this method the crystal would order only below about 10 K, if at all, unless other pairs of spins couple more strongly.", "Through its 6 F, Na shares corners with 6 Fe. Through its 6 F, Fe shares corners with 6 Na. That count leaves out N.", "The formation energy is relative to bcc Na, Fe's fitted energy, N₂ molecules, H₂ molecules and F₂'s fitted energy.", "The relaxed crystal is itself among the listed phases, one from the Materials Project, and the Materials Project or the COD lists a sample in its space group.", "Occupations of the d shells' natural orbitals, out of 1 for each spin, with U = 2.5 eV on Fe: Fe, majority 1.00 × 3, 0.99 × 2 and minority 0.21 × 2, 0.08 × 3."]}, "run_times": {"relaxation_and_ground_state": ["r²SCAN+U single point, 4 runs (spin-polarised): from 5 s (18 atoms, 4×4×4 k-mesh) to 11 s (36 atoms, 32 k-points, light settings) on 4 vCPUs (AMD EPYC), summing to 33 s.", "r²SCAN+U relaxation (18 atoms, 4×4×4 k-mesh, spin-polarised, 7 steps): 11 s on 4 vCPUs (AMD EPYC).", "r²SCAN+U relaxation, 2 runs (spin-polarised, 2 steps): 5 s (18 atoms, 6×6×6 k-mesh) and 11 s (36 atoms, 108 k-points) on 16 vCPUs (AMD EPYC).", "r²SCAN+U single point, 2 runs (18 atoms, 4×4×4 k-mesh): 4 s (light settings) and 11 s (spin-polarised) on 4 vCPUs (AMD EPYC).", "r²SCAN+U single point with band energies, 2 runs (36 atoms, 108 k-points, spin-polarised): 11 s (bands at 16 k-points) and 21 s (bands at 65 k-points) on 16 vCPUs (AMD EPYC).", "Together these used 17 vCPU-minutes."]}}